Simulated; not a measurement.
{"formula": "FrLiSO4", "space_group": "Pnma", "property": "relaxed structure and formation energy", "method": {"name": "r²SCAN", "program": "dft", "known_error": "On oxides and halides in our tests, it missed measured formation enthalpies by 0.07 eV per atom and volumes by 1% on average."}, "notes": ["The values with spin–orbit coupling rest on a further run, with no atom moved. All the others leave it out.", "The hull is built from a list of measured and predicted phases of these elements, in the same method. Most of those were relaxed by a learned potential and then loosely by DFT, which in a few left the potential's cell as it was.", "A label such as O1 counts that element's sites, in the structure's order.", "Nearly all the compounds of Fr from which the hull is built are copies of like elements' compounds, so a missing competing phase is likelier than usual.", "Francium has no stable isotope, so this crystal is radioactive.", "The gap in r²SCAN is typically 20 to 30% too narrow, by our tests."], "caution": "Some of these results are doubtful; see the notes after them.", "structure": {"cell": {"a": 8.842, "b": 5.501, "c": 9.593}, "sites": [["Fr", "4c", 0.0037, 0.25, 0.217], ["Li", "4c", 0.3223, 0.25, 0.9166], ["S", "4c", 0.2037, 0.25, 0.5813], ["O", "4c", 0.0371, 0.25, 0.5826], ["O", "4c", 0.2614, 0.25, 0.7259], ["O", "8d", 0.2397, 0.5307, 0.008]], "relaxed_in": "r²SCAN", "before_relaxation": {"source": "a guess, made by putting other elements into another crystal's structure, with its cell estimated from like compounds, by learned potentials and a fit to DFT's volumes", "space_group": "P2_1/c", "cell": {"a": 5.456, "b": 9.08, "c": 10.867, "beta": 119.96}, "sites": [["Fr", "4e", 0.0363, 0.0005, 0.2825], ["Li", "4e", 0.3341, 0.6763, 0.582], ["S", "4e", 0.3319, 0.1994, 0.0831], ["O", "4e", 0.0396, 0.2485, 0.4789], ["O", "4e", 0.3402, 0.0355, 0.0857], ["O", "4e", 0.4125, 0.244, 0.7273], ["O", "4e", 0.466, 0.7424, 0.9608]]}}, "values": {"formation_energy_eV_per_atom": -2.037, "energy_above_hull_meV_per_atom": 0, "band_gap_eV": 5.71, "gap_is_direct": true, "least_direct_gap_eV": 5.71, "density_g_per_cm3": 4.64, "volume_Å3_per_atom": 16.66, "magnetic_order": "none", "formation_energy_with_spin_orbit_eV_per_atom": -2.037, "band_gap_with_spin_orbit_eV": 5.72, "least_direct_gap_with_spin_orbit_eV": 5.72, "dimensions_of_bonding": 3, "is_polar": false, "nearest_neighbours_Å": {"S–O": 1.47, "Li–O": 1.9, "Fr–O": 3.28}, "neighbours": {"Fr": "11 O at 3.28 to 3.66 Å [4 more O at 3.79 to 3.85 Å]", "Li": "4 O (1 at 1.90, 1 at 1.91 and 2 at 1.92 Å) [LiO₄ tetrahedron]", "S": "4 O (1 at 1.47 and 3 at 1.48 Å)", "O1": "1 S at 1.47 Å, 1 Li at 1.90 Å and 3 Fr (2 at 3.38 and 1 at 3.52 Å)", "O2": "1 S at 1.48 Å, 1 Li at 1.91 Å and 4 Fr (2 at 3.45 and 2 at 3.66 Å)", "O3": "1 S at 1.48 Å, 1 Li at 1.92 Å and 2 Fr at 3.28 Å"}, "shortest_distances_of_other_pairs_Å": {"Fr–Li": 3.69, "Fr–S": 3.83}, "lowest_mixture_of_other_formulas": [{"formula": "Fr2SO4", "space_group": "Pnma", "share_of_atoms": 0.5, "formation_energy_eV_per_atom": -1.989, "structure_is_by_analogy": true}, {"formula": "Li2SO4", "space_group": "P2_1/c", "share_of_atoms": 0.5, "formation_energy_eV_per_atom": -2.043, "structure_is_from": "the Materials Project"}], "energy_above_that_mixture_meV_per_atom": -21}, "notes_on_the_results": {"notes": ["DFT reaches this structure both by itself and after a learned potential has taken the relaxation's first steps. No distortion of lower symmetry was looked for, except any that an order of spins or orbitals brings, so the crystal may be unstable against one.", "The crystal's relaxation began in space group P2_1/c with 28 atoms in the primitive cell, and ended within 0.03 Å of the higher symmetry of space group Pnma.", "Through its 4 O, Li shares corners with 4 S. Through its 4 O, S shares corners with 4 Li. That count leaves out Fr.", "The formation energy is relative to bcc Fr (a calculated form, as the solid has never been made), bcc Li, orthorhombic S₈ and O₂ molecules.", "Another structure of this formula, one built by analogy with a form of CsLiSO₄, in space group P2_1/c, is level with the crystal, and has nearly the same volume.", "The relaxed crystal is itself among the listed phases, one built by analogy with a form of CsLiSO₄.", "No moments survive from a start with parallel spins.", "The band gap is direct, at Γ."]}, "run_times": {"relaxation_and_ground_state": ["The learned potential PET-MAD, first guess at the structure, which DFT may not use (28 atoms): 12 s on 4 vCPUs (AMD EPYC).", "r²SCAN single point, 2 runs (28 atoms, 24 k-points, spin-polarised): 33 to 38 s each on 16 vCPUs (Intel Xeon).", "r²SCAN single point (28 atoms, 12 k-points): 49 s on 4 vCPUs (Intel Xeon).", "r²SCAN relaxation, 4 runs (28 atoms): from 52 s (90 k-points, 2 steps) to 4.1 min (24 k-points, 18 steps) on 16 vCPUs (Intel Xeon), summing to 9.7 min.", "r²SCAN single point with band energies (28 atoms, 24 k-points, bands at 46 k-points): 27 s on 16 vCPUs (Intel Xeon).", "r²SCAN single point with band energies (28 atoms, 24 k-points, bands at 5 k-points): 49 s on 4 vCPUs (Intel Xeon).", "r²SCAN+SOC single point with band energies (28 atoms, 12 k-points, bands at 10 k-points): 2.2 min on 16 vCPUs (Intel Xeon).", "Together these used 3.7 vCPU-hours."]}}